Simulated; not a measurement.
{"material": "amorphous SiO₂/largely crystalline HfO₂ with an oxide layer of 75% Be and 25% Sr", "family": "dipole layers between amorphous silica and largely crystalline hafnia", "design": {"dopant": "Be", "codopant": "Sr", "share": 25}, "added_cations_1e14_per_cm2": {"Be": 5.44, "Sr": 1.81}, "method": "Learned potentials made this structure. NEP89 quenched the two films, and PET-MAD relaxed them, and then, with every mass set to 25 u, melted the middle of the stack at 5000 K, held it at 3200 K for 4.5 ps, cooled it to 1400 K in 9 ps and then to 100 K, and relaxed it. r²SCAN at 500 eV (PAW, Γ point, dipole correction) then relaxed it for up to 12 steps, towards 0.12 eV/Å. Atoms tagged 0 stayed where the potentials put them, and those tagged 2 moved as one body. The undoped stacks' and crystalline oxides' values were calculated beforehand in the DFT code, with the same PAW files. A threshold shift is the vacuum step of a blank, which is the same stack with a layer of HfO₂, less this stack's.", "check_against_measurements": "This method missed its check: for six elements, differences between mean shifts were 0.32 V off, where 0.25 was allowed and predicting no change gives 0.44. That supports a large change's direction, and not its size. The other quantities are unchecked. No measured shift was compared for Be. Measured with Sr alone, in other stacks: the most negative of five caps of unknown dose (Kirsch et al., Applied Physics Letters, 2008), whose shifts were 0.25 to 0.6 V in size (Sivasubramani et al., VLSI Symposium 2007).", "limits": "There is no silicon channel, gate metal or fixed charge, and the layer was put at the interface by hand. The potentials have no explicit long-range electrostatics. PET-MAD's energies favour large dipoles more than r²SCAN's do, so it probably exaggerates differences between layers. The slab's free faces can set its gap. The melt's height is fixed by an assumed volume for each oxide, which the added thickness mostly repeats.", "note": "This is one small glass. Its step scatters from glass to glass by 0.6 to 1.2 V, depending on the layer, so only the mean of many is a prediction. A state's shares are as the DFT code divides it among the atoms, and another division would give other shares.", "zero_of_the_shifts": "The blank only adds HfO₂ to HfO₂, which should shift nothing, yet its vacuum step lies 0.26 ± 0.05 V from that of the stack with no layer, for an unknown cause. So the zero of these shifts is unsure by about that much, and those from the blank were mostly more negative than the measured ones.", "threshold_shift_of_all_cells_V": {"mean": -0.321, "standard_error": 0.072, "cells": 128, "mean_from_the_stack_with_no_layer": -0.056}, "r2SCAN": {"vacuum_step_hafnia_less_silica_eV": -1.669, "slab_gap_eV": 4.032, "highest_filled_state_shares": {"O": 0.94, "Si": 0.01, "Hf": 0.03, "Be": 0.02, "Sr": 0.01}, "lowest_empty_state_shares": {"O": 0.4, "Si": 0.0, "Hf": 0.6, "Be": 0.0, "Sr": 0.0}, "threshold_shift_V": 0.671, "largest_force_left_eV_per_angstrom": 0.071, "dopants": {"Be": {"effective_coordination_number": 3.09, "oxygen_bond_angstrom": 1.57, "share_of_its_oxygens_on_Si": 0.29, "share_of_its_oxygens_on_Hf": 0.76}, "Sr": {"effective_coordination_number": 5.22, "oxygen_bond_angstrom": 2.552, "share_of_its_oxygens_on_Si": 0.5, "share_of_its_oxygens_on_Hf": 0.67}}, "Si_O_Si_bridges": 43, "oxygens_on_one_Si": 10, "O_O_bonds": 0}, "structure_from_the_learned_potentials": {"cell_angstrom": [10.5, 10.5, 28.0], "elements": "O O Si Si Si Si O Si O O O Si O O O O O O O O Si Si Si Si O O O O O O O Si O O O O O O Si O Si O O O Si Si Si Si O O Si Si Si O O O Si O O O O O O Si Si Si O O O O O O Hf O O O Hf O Hf O O Hf Hf O Hf O O O O Hf O Hf Hf O O O O O O O O O O O O O O O O Hf O O Hf Hf O Hf O O O O Hf Hf Hf O Hf Hf Hf Hf O O O O O O Hf O O O O Hf Hf O O Hf Be O O O Be Be O O Be Sr Be O O Be Sr O", "tags": "0100001111100111010100100100001000100110110110111110111110110001001100001121112222212221222111221122212121111112122221121212122112112221121121211111111111111111", "positions_angstrom": [[1.488, 1.186, 6.975], [3.487, 1.34, 9.999], [5.208, 3.607, 6.319], [2.001, 6.512, 8.54], [0.108, 1.765, 7.669], [2.524, 10.424, 6.749], [0.444, 3.849, 11.034], [8.055, 1.055, 11.875], [4.363, 2.939, 11.904], [2.268, 9.769, 10.855], [7.042, 2.351, 12.139], [10.142, 4.735, 7.969], [2.964, 9.984, 8.268], [9.483, 8.789, 10.464], [4.856, 9.704, 10.249], [9.182, 7.859, 12.855], [0.076, 7.246, 5.175], [6.743, 4.415, 15.526], [6.92, 10.474, 6.187], [5.954, 9.267, 12.831], [5.449, 0.636, 6.521], [6.545, 5.991, 6.46], [4.459, 4.525, 11.776], [3.738, 6.014, 6.184], [5.057, 3.62, 7.935], [6.726, 3.865, 9.935], [7.717, 6.801, 5.704], [5.443, 2.107, 5.842], [2.614, 6.814, 5.351], [1.752, 9.341, 5.817], [2.325, 7.228, 9.911], [5.653, 4.68, 8.998], [9.348, 0.839, 7.16], [1.266, 7.563, 7.543], [6.801, 8.174, 10.602], [9.539, 5.99, 7.148], [3.376, 6.123, 7.769], [4.0, 7.921, 11.792], [9.7, 4.845, 10.753], [9.103, 8.836, 6.29], [5.454, 8.743, 11.406], [0.322, 1.764, 9.26], [10.342, 3.314, 7.189], [9.377, 1.811, 11.404], [7.058, 3.892, 11.517], [9.23, 7.217, 6.104], [2.698, 0.766, 11.304], [7.849, 5.678, 15.49], [4.517, 5.064, 10.177], [9.19, 4.5, 9.249], [0.261, 2.264, 10.792], [4.172, 0.146, 9.146], [2.496, 8.211, 11.154], [8.515, 4.521, 11.792], [10.172, 6.352, 10.853], [1.217, 7.924, 12.142], [10.12, 7.772, 11.61], [7.96, 9.428, 8.384], [1.402, 1.604, 11.679], [7.557, 0.149, 10.646], [6.523, 4.466, 5.893], [3.907, 4.44, 5.756], [3.986, 0.092, 6.001], [7.961, 9.209, 9.997], [1.427, 7.761, 5.927], [8.323, 10.082, 6.958], [6.001, 4.835, 12.303], [3.364, 5.132, 12.822], [5.176, 6.732, 5.993], [1.083, 5.178, 8.58], [6.45, 5.825, 8.111], [5.37, 0.556, 8.141], [2.387, 9.563, 17.24], [4.265, 8.646, 17.604], [7.54, 4.353, 21.003], [7.577, 5.994, 17.121], [5.826, 4.713, 17.372], [9.315, 5.728, 19.245], [7.541, 8.134, 22.381], [0.545, 6.887, 20.8], [4.04, 4.358, 21.012], [5.791, 5.469, 21.286], [4.038, 8.137, 22.387], [1.537, 8.323, 15.957], [5.791, 0.225, 21.294], [0.54, 4.358, 21.012], [9.29, 1.588, 22.774], [5.633, 0.657, 19.072], [2.289, 1.593, 22.782], [4.04, 2.889, 22.406], [5.79, 1.59, 22.772], [0.545, 6.619, 18.636], [7.81, 7.128, 18.728], [3.516, 0.724, 12.685], [2.29, 9.285, 22.818], [2.29, 4.037, 22.825], [7.118, 1.11, 16.979], [9.558, 9.299, 15.313], [9.287, 4.033, 22.823], [0.543, 9.612, 21.002], [4.033, 1.64, 20.819], [6.543, 3.446, 18.648], [2.289, 6.842, 22.765], [1.559, 0.23, 15.365], [7.539, 1.635, 20.817], [3.903, 0.68, 16.911], [9.178, 0.283, 19.215], [5.735, 6.079, 19.012], [9.429, 2.666, 18.171], [7.689, 1.857, 18.68], [6.534, 9.682, 15.293], [4.028, 6.888, 20.801], [8.089, 8.844, 14.198], [0.542, 8.135, 22.386], [5.792, 9.281, 22.814], [2.29, 0.231, 21.299], [7.54, 9.608, 20.995], [4.011, 9.586, 14.817], [2.347, 5.591, 19.172], [4.038, 9.612, 21.002], [5.85, 9.98, 17.133], [0.54, 2.888, 22.406], [3.937, 1.787, 18.644], [9.291, 6.838, 22.754], [0.474, 1.586, 18.675], [9.29, 5.469, 21.286], [2.29, 5.475, 21.29], [3.812, 6.981, 18.66], [6.968, 8.782, 18.157], [5.793, 4.035, 22.824], [1.935, 2.764, 17.953], [2.425, 0.484, 19.154], [5.788, 6.841, 22.752], [0.542, 1.64, 20.819], [7.54, 2.886, 22.402], [5.316, 1.282, 14.135], [9.609, 8.118, 18.388], [9.289, 9.278, 22.812], [0.77, 5.382, 17.068], [3.282, 0.968, 14.83], [9.292, 0.225, 21.295], [2.032, 8.087, 18.646], [7.538, 6.881, 20.798], [2.526, 4.267, 16.677], [2.615, 4.333, 13.947], [1.685, 5.194, 14.854], [2.943, 3.113, 14.942], [8.244, 0.303, 13.261], [0.543, 9.474, 15.461], [0.28, 5.379, 15.564], [3.942, 5.824, 16.914], [0.471, 10.351, 17.636], [9.78, 9.635, 18.304], [7.471, 2.095, 14.845], [4.754, 1.77, 12.762], [9.334, 5.172, 15.176], [4.294, 3.363, 17.405], [5.422, 10.004, 14.179], [3.138, 7.341, 14.372], [7.381, 7.0, 14.743]]}, "structure_after_r2SCAN": {"cell_angstrom": [10.5, 10.5, 28.0], "elements": "O O Si Si Si Si O Si O O O Si O O O O O O O O Si Si Si Si O O O O O O O Si O O O O O O Si O Si O O O Si Si Si Si O O Si Si Si O O O Si O O O O O O Si Si Si O O O O O O Hf O O O Hf O Hf O O Hf Hf O Hf O O O O Hf O Hf Hf O O O O O O O O O O O O O O O O Hf O O Hf Hf O Hf O O O O Hf Hf Hf O Hf Hf Hf Hf O O O O O O Hf O O O O Hf Hf O O Hf Be O O O Be Be O O Be Sr Be O O Be Sr O", "tags": "0100001111100111010100100100001000100110110110111110111110110001001100001121112222212221222111221122212121111112122221121212122112112221121121211111111111111111", "positions_angstrom": [[1.488, 1.186, 6.975], [3.492, 1.352, 9.989], [5.208, 3.607, 6.319], [2.001, 6.512, 8.54], [0.108, 1.765, 7.669], [2.524, 10.424, 6.749], [0.455, 3.884, 11.023], [8.057, 1.109, 11.846], [4.374, 2.985, 11.889], [2.272, 9.785, 10.857], [7.045, 2.395, 12.121], [10.142, 4.735, 7.969], [2.964, 9.984, 8.268], [9.495, 8.827, 10.451], [4.862, 9.715, 10.245], [9.208, 7.954, 12.855], [0.076, 7.246, 5.175], [6.79, 4.534, 15.504], [6.92, 10.474, 6.187], [5.934, 9.337, 12.833], [5.449, 0.636, 6.521], [6.545, 5.991, 6.46], [4.468, 4.571, 11.767], [3.738, 6.014, 6.184], [5.057, 3.62, 7.935], [6.736, 3.879, 9.927], [7.717, 6.801, 5.704], [5.443, 2.107, 5.842], [2.614, 6.814, 5.351], [1.752, 9.341, 5.817], [2.335, 7.238, 9.906], [5.653, 4.68, 8.998], [9.348, 0.839, 7.16], [1.266, 7.563, 7.543], [6.817, 8.211, 10.624], [9.539, 5.99, 7.148], [3.376, 6.123, 7.769], [4.007, 7.948, 11.791], [9.707, 4.88, 10.752], [9.103, 8.836, 6.29], [5.46, 8.776, 11.416], [0.327, 1.778, 9.258], [10.342, 3.314, 7.189], [9.382, 1.863, 11.393], [7.065, 3.935, 11.506], [9.23, 7.217, 6.104], [2.698, 0.788, 11.291], [7.86, 5.821, 15.435], [4.524, 5.089, 10.164], [9.192, 4.526, 9.254], [0.269, 2.299, 10.781], [4.172, 0.146, 9.146], [2.506, 8.224, 11.144], [8.522, 4.56, 11.791], [10.167, 6.392, 10.859], [1.228, 7.946, 12.13], [10.129, 7.82, 11.603], [7.96, 9.428, 8.384], [1.405, 1.627, 11.666], [7.568, 0.189, 10.624], [6.523, 4.466, 5.893], [3.907, 4.44, 5.756], [3.986, 0.092, 6.001], [7.968, 9.237, 9.997], [1.427, 7.761, 5.927], [8.323, 10.082, 6.958], [6.012, 4.887, 12.281], [3.384, 5.192, 12.809], [5.176, 6.732, 5.993], [1.083, 5.178, 8.58], [6.45, 5.825, 8.111], [5.37, 0.556, 8.141], [2.419, 9.681, 17.207], [4.297, 8.797, 17.62], [7.559, 4.511, 20.966], [7.568, 6.212, 17.044], [5.866, 4.87, 17.332], [9.335, 5.88, 19.202], [7.56, 8.292, 22.345], [0.564, 7.045, 20.764], [4.059, 4.517, 20.976], [5.81, 5.627, 21.249], [4.057, 8.295, 22.351], [1.53, 8.44, 15.949], [5.81, 0.383, 21.258], [0.559, 4.516, 20.975], [9.309, 1.746, 22.738], [5.657, 0.822, 19.039], [2.308, 1.751, 22.745], [4.059, 3.047, 22.369], [5.809, 1.748, 22.736], [0.559, 6.778, 18.597], [7.832, 7.28, 18.692], [3.525, 0.767, 12.667], [2.309, 9.443, 22.782], [2.309, 4.195, 22.788], [7.126, 1.254, 16.944], [9.551, 9.409, 15.332], [9.306, 4.191, 22.787], [0.562, 9.77, 20.966], [4.052, 1.798, 20.782], [6.671, 3.639, 18.569], [2.308, 7.0, 22.729], [1.558, 0.347, 15.292], [7.558, 1.793, 20.78], [3.916, 0.834, 16.886], [9.205, 0.414, 19.173], [5.76, 6.216, 18.98], [9.463, 2.784, 18.114], [7.718, 2.0, 18.636], [6.555, 9.782, 15.284], [4.047, 7.046, 20.765], [8.108, 8.946, 14.188], [0.561, 8.293, 22.35], [5.811, 9.439, 22.777], [2.309, 0.389, 21.263], [7.559, 9.766, 20.959], [4.015, 9.685, 14.859], [2.367, 5.732, 19.136], [4.057, 9.77, 20.966], [5.87, 10.117, 17.112], [0.559, 3.046, 22.37], [3.942, 1.916, 18.62], [9.31, 6.996, 22.717], [0.492, 1.701, 18.628], [9.309, 5.627, 21.249], [2.309, 5.633, 21.254], [3.841, 7.112, 18.626], [7.005, 8.951, 18.146], [5.812, 4.193, 22.788], [1.943, 2.873, 17.888], [2.429, 0.622, 19.132], [5.807, 6.999, 22.716], [0.561, 1.798, 20.783], [7.559, 3.044, 22.366], [5.328, 1.35, 14.107], [9.625, 8.267, 18.35], [9.308, 9.436, 22.775], [0.804, 5.54, 17.038], [3.289, 1.083, 14.812], [9.311, 0.383, 21.258], [2.064, 8.223, 18.616], [7.557, 7.04, 20.762], [2.548, 4.412, 16.681], [2.648, 4.421, 13.952], [1.701, 5.286, 14.829], [3.007, 3.226, 14.962], [8.245, 0.363, 13.234], [0.539, 9.608, 15.467], [0.313, 5.516, 15.542], [3.97, 5.98, 16.868], [0.492, 10.474, 17.573], [9.784, 9.779, 18.232], [7.489, 2.185, 14.808], [4.761, 1.812, 12.734], [9.364, 5.354, 15.154], [4.309, 3.552, 17.493], [5.42, 10.086, 14.183], [3.127, 7.445, 14.36], [7.344, 7.099, 14.641]]}, "run_times": ["melt and quench of 2 cells with the learned potential PET-MAD, 64 runs (160 atoms): 2,404 to 5,234 s each on 4 vCPUs (AMD EPYC, Intel Xeon).", "r²SCAN relaxation, 128 runs (160 atoms): 104 to 851 s each on 16 vCPUs (AMD EPYC, Intel Xeon).", "HSE06 single point, 4 runs (160 atoms): 372 to 573 s each on 16 vCPUs (AMD EPYC, Intel Xeon)."]}